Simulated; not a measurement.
{"formula": "Cs2KRh(CN)6", "space_group": "P2_1/c", "property": "phonon spectrum", "method": {"name": "harmonic phonons by finite displacements in r²SCAN", "program": "The DFT code for the forces and phonopy 4.13 for the interpolation, with our own scripts for the force constants and sums", "known_error": "In our tests of r²SCAN on insulators without moments, the highest optical frequency at Γ, without any longitudinal shift, was typically 1.3% from the measured one (91 crystals) and the entropy at 298 K 1.2% (62), with nine in ten within about 6 and 4%, but one soft polar mode was 30% too low."}, "notes": ["The force constants are from frozen waves at 8 distinct wavevectors, on a superlattice that is at least 15 Å across.", "The LO–TO splitting is from Born charges and ε∞ found by perturbation theory with r²SCAN.", "The sums over the modes are given whether or not the crystal survives to each temperature, and leave out anharmonicity and thermal expansion.", "An instability between the calculated wavevectors could be missed, as could a weak one to a uniform strain.", "The Debye temperature is that of a Debye spectrum with the same mean frequency, and can lie far from the usual one, which rests on the sound waves.", "The dispersion's lines are in the reciprocal axes of the conventional cell, and run from Γ up to the wave that doubles the primitive cell. A point with * is interpolated, which is least sure for the lowest branches, and can make a real mode imaginary. At ζ = 0 the longitudinal modes have their shift for that direction. Only the lowest and the highest modes are listed, and … stands for the rest.", "Wavevectors q are in the reciprocal axes of the conventional cell.", "The remaining notes are on the crystal's structure and ground state.", "The gap in r²SCAN is typically 20 to 30% too narrow, by our tests."], "structure": {"cell": {"a": 7.743, "b": 8.266, "c": 13.511, "beta": 124.11}, "sites": [["Cs", "4e", 0.2218, 0.0742, 0.7473], ["K", "2a", 0, 0, 0], ["Rh", "2d", 0.5, 0, 0.5], ["C", "4e", 0.2539, 0.1312, 0.4653], ["C", "4e", 0.3272, 0.7021, 0.955], ["C", "4e", 0.41, 0.0261, 0.3299], ["N", "4e", 0.1084, 0.2056, 0.4426], ["N", "4e", 0.2241, 0.6824, 0.4276], ["N", "4e", 0.3589, 0.0448, 0.2317]], "relaxed_in": "r²SCAN", "starting_structure": "a calculated one from the Open Quantum Materials Database"}, "values": {"has_imaginary_modes": false, "highest_frequency_cm-1": 2222, "optical_frequencies_at_gamma_cm-1": [23, 35, 37, 38, 38, 39, 39, 47, 50, 50, 54, 56, 59, 59, 66, 67, 68, 80, 86, 89, 91, 94, 100, 105, 106, 108, 109, 109, 111, 114, 116, 132, 137, 141, 144, 146, 148, 150, 163, 163, 167, 170, 172, 174, 184, 324, 324, 326, 326, 328, 330, 380, 381, 384, 384, 386, 387, 428, 428, 431, 431, 443, 444, 452, 453, 456, 456, 458, 458, 466, 466, 468, 468, 473, 473, 534, 535, 536, 537, 540, 540, 2175, 2175, 2176, 2176, 2177, 2179, 2189, 2190, 2191, 2193, 2221, 2221], "frequencies_at_zone_boundary_cm-1": {"q = (0, 0, 1/2)": [16, 16, 21, 21, 32, 32, 35, 35, 42, 42, 50, 50, 56, 56, 59, 59, 61, 61, 73, 73, 80, 80, 89, 89, 96, 96, 103, 103, 109, 109, 111, 111, 128, 128, 135, 135, 141, 141, 149, 149, 158, 158, 165, 165, 171, 171, 179, 179, 324, 324, 326, 326, 329, 329, 381, 381, 384, 384, 388, 388, 428, 428, 431, 431, 444, 444, 452, 452, 456, 456, 458, 458, 466, 466, 468, 468, 473, 473, 535, 535, 537, 537, 540, 540, 2176, 2176, 2176, 2176, 2181, 2181, 2189, 2189, 2192, 2192, 2221, 2221], "q = (1/2, 0, 0)": [20, 27, 28, 29, 30, 31, 32, 38, 40, 40, 42, 46, 58, 59, 60, 61, 66, 68, 71, 73, 77, 77, 81, 89, 95, 98, 98, 105, 106, 108, 108, 112, 127, 129, 134, 139, 147, 150, 151, 153, 161, 162, 163, 166, 167, 168, 176, 178, 324, 324, 326, 327, 328, 328, 380, 381, 384, 385, 387, 388, 428, 428, 431, 431, 444, 444, 452, 453, 456, 456, 458, 458, 466, 466, 468, 468, 473, 473, 535, 536, 536, 536, 540, 541, 2175, 2176, 2176, 2177, 2180, 2180, 2189, 2190, 2191, 2192, 2221, 2222], "q = (1/2, 0, 1/2)": [22, 22, 30, 30, 32, 32, 35, 35, 41, 41, 47, 47, 51, 51, 62, 62, 63, 63, 71, 71, 77, 77, 88, 88, 99, 99, 101, 101, 106, 106, 111, 111, 124, 124, 136, 136, 143, 143, 152, 152, 163, 163, 166, 166, 167, 167, 181, 181, 324, 324, 326, 326, 328, 328, 381, 381, 386, 386, 387, 387, 428, 428, 431, 431, 444, 444, 452, 452, 456, 456, 458, 458, 466, 466, 468, 468, 473, 473, 535, 535, 536, 536, 540, 540, 2176, 2176, 2178, 2178, 2179, 2179, 2190, 2190, 2192, 2192, 2221, 2221], "q = (0, 1/2, 1/2)": [23, 23, 26, 26, 33, 33, 37, 37, 42, 42, 46, 46, 60, 60, 64, 64, 69, 69, 71, 71, 72, 72, 87, 87, 91, 91, 101, 101, 109, 109, 114, 114, 130, 130, 132, 132, 150, 150, 152, 152, 154, 154, 163, 163, 170, 170, 179, 179, 324, 324, 326, 326, 329, 329, 381, 381, 384, 384, 388, 388, 428, 428, 431, 431, 444, 444, 452, 452, 456, 456, 458, 458, 466, 466, 468, 468, 473, 473, 535, 535, 536, 536, 540, 540, 2175, 2175, 2176, 2176, 2180, 2180, 2190, 2190, 2191, 2191, 2221, 2221], "q = (0, 1/2, 0)": [23, 23, 29, 29, 32, 32, 38, 38, 43, 43, 44, 44, 49, 49, 66, 66, 67, 67, 70, 70, 78, 78, 90, 90, 93, 93, 100, 100, 109, 109, 113, 113, 121, 121, 134, 134, 147, 147, 153, 153, 157, 157, 164, 164, 173, 173, 178, 178, 324, 324, 326, 326, 329, 329, 382, 382, 384, 384, 387, 387, 428, 428, 431, 431, 444, 444, 452, 452, 456, 456, 458, 458, 466, 466, 468, 468, 473, 473, 535, 535, 536, 536, 540, 540, 2176, 2176, 2178, 2178, 2179, 2179, 2190, 2190, 2192, 2192, 2221, 2221], "q = (1/2, 1/2, 1/2)": [26, 26, 29, 29, 31, 31, 36, 36, 41, 41, 51, 51, 53, 53, 56, 56, 60, 60, 66, 66, 78, 78, 87, 87, 96, 96, 103, 103, 108, 108, 116, 116, 120, 120, 126, 126, 140, 140, 154, 154, 161, 161, 166, 166, 172, 172, 183, 183, 324, 324, 326, 326, 328, 328, 381, 381, 384, 384, 386, 386, 428, 428, 431, 431, 443, 443, 453, 453, 456, 456, 458, 458, 466, 466, 468, 468, 473, 473, 535, 535, 536, 536, 541, 541, 2176, 2176, 2177, 2177, 2178, 2178, 2190, 2190, 2192, 2192, 2221, 2221], "q = (1/2, 1/2, 0)": [26, 26, 30, 30, 33, 33, 35, 35, 40, 40, 40, 40, 55, 55, 59, 59, 64, 64, 67, 67, 75, 75, 84, 84, 99, 99, 101, 101, 112, 112, 114, 114, 127, 127, 130, 130, 135, 135, 154, 154, 160, 160, 166, 166, 174, 174, 178, 178, 324, 324, 326, 326, 328, 328, 381, 381, 384, 384, 387, 387, 428, 428, 431, 431, 444, 444, 452, 452, 456, 456, 458, 458, 466, 466, 468, 468, 473, 473, 535, 535, 536, 536, 540, 540, 2176, 2176, 2177, 2177, 2178, 2178, 2191, 2191, 2191, 2191, 2221, 2221]}, "dispersion_cm-1": {"(ζ, 0, 0)": {"ζ = 0": [0, 0, 0, 23, 35, 37, 38, 38, 39, 39, 47, 50, 50, 54, 56, 59, 65, 67, 67, "…", 2190, 2191, 2193, 2221, 2221], "ζ = 1/4*": [18, 20, 29, 29, 30, 31, 36, 36, 40, 44, 46, 49, 50, 55, 56, "…", 2190, 2191, 2192, 2221, 2221], "ζ = 1/2": [20, 27, 28, 29, 30, 31, 32, 38, 39, 40, 41, 46, 58, 59, 60, "…", 2190, 2191, 2192, 2221, 2222]}, "(0, ζ, 0)": {"ζ = 0": [0, 0, 0, 24, 35, 37, 38, 38, 39, 40, 47, 50, 50, 54, 56, 59, 59, "…", 2190, 2191, 2193, 2221, 2221], "ζ = 1/4*": [13, 16, 26, 31, 34, 34, 38, 38, 39, 42, 46, 47, 49, 51, 57, "…", 2190, 2191, 2192, 2221, 2221], "ζ = 1/2": [23, 23, 29, 29, 32, 32, 38, 38, 43, 43, 44, 44, 49, 49, 66, 66, 67, 67, 70, 70, 78, 78, 89, 89, 93, 93, 100, 100, 109, 109, "…", 2178, 2178, 2179, 2179, 2190, 2190, 2192, 2192, 2221, 2221]}, "(0, 0, ζ)": {"ζ = 0": [0, 0, 0, 23, 35, 37, 38, 39, 39, 42, 47, 50, 53, 54, 59, 59, 63, 65, "…", 2190, 2191, 2193, 2221, 2221], "ζ = 1/4*": [8, 10, 21, 22, 32, 33, 35, 37, 42, 43, 47, 52, 54, 55, 59, "…", 2190, 2191, 2193, 2221, 2221], "ζ = 1/2": [16, 16, 21, 21, 32, 32, 35, 35, 42, 42, 50, 50, 56, 56, 59, 59, 61, 61, 73, 73, 80, 80, 89, 89, 96, 96, 103, 103, 109, 109, "…", 2176, 2176, 2181, 2181, 2189, 2189, 2192, 2192, 2221, 2221]}}, "density_of_states": {"bin_width_cm-1": 200, "percent_of_modes": [50, 12, 25, 0, 0, 0, 0, 0, 0, 0, 10, 2]}, "mean_frequency_cm-1": 484, "mean_frequency_by_element_cm-1": {"Cs": 46, "K": 124, "Rh": 228, "C": 720, "N": 496}, "debye_temperature_of_the_mean_frequency_K": 928, "widest_gap_cm-1": 1634, "branch_groups": [{"branches": 48, "range_cm-1": [0, 187], "kinetic_energy_percent": {"N": 45, "Cs": 25, "K": 12, "C": 10}}, {"branches": 6, "range_cm-1": [324, 330], "kinetic_energy_percent": {"C": 72, "N": 28}}, {"branches": 6, "range_cm-1": [380, 390], "kinetic_energy_percent": {"C": 42, "N": 41, "Rh": 18}}, {"branches": 4, "range_cm-1": [428, 432], "kinetic_energy_percent": {"N": 56, "C": 43}}, {"branches": 2, "range_cm-1": [443, 444], "kinetic_energy_percent": {"N": 56, "C": 43}}, {"branches": 6, "range_cm-1": [452, 458], "kinetic_energy_percent": {"C": 88, "N": 12}}, {"branches": 6, "range_cm-1": [466, 473], "kinetic_energy_percent": {"C": 88, "N": 12}}, {"branches": 6, "range_cm-1": [534, 541], "kinetic_energy_percent": {"C": 70, "Rh": 22}}, {"branches": 6, "range_cm-1": [2175, 2182], "kinetic_energy_percent": {"C": 56, "N": 44}}, {"branches": 4, "range_cm-1": [2189, 2193], "kinetic_energy_percent": {"C": 57, "N": 43}}, {"branches": 2, "range_cm-1": [2221, 2222], "kinetic_energy_percent": {"C": 58, "N": 42}}], "zero_point_energy_meV_per_atom": 90.0, "vibrational_free_energy_meV_per_atom": {"50 K": 89, "100 K": 84, "200 K": 66, "298 K": 41, "600 K": -73, "1000 K": -276}, "vibrational_entropy_J_per_K_mol_atoms": {"50 K": 5.7, "100 K": 12.1, "200 K": 21.6, "298 K": 28.6, "600 K": 42.8, "1000 K": 54.1}, "isochoric_heat_capacity_J_per_K_mol_atoms": {"50 K": 7.2, "100 K": 11.3, "200 K": 16.3, "298 K": 18.8, "600 K": 21.4, "1000 K": 22.9}, "isochoric_specific_heat_at_298_K_J_per_g_K": 0.533, "mean_on_site_force_constant_N_per_m": {"Cs": 21, "K": 41, "Rh": 563, "C": 733, "N": 620}, "rms_displacement_along_one_axis_at_298_K_Å": {"Cs": 0.214, "K": 0.174, "Rh": 0.151, "C": 0.179, "N": 0.231}, "rms_displacement_along_one_axis_at_0_K_Å": {"Cs": 0.058, "K": 0.066, "Rh": 0.045, "C": 0.072, "N": 0.092}, "rms_displacement_by_axis_at_298_K_Å": {"Cs": {"a": 0.214, "b": 0.19, "c": 0.233}, "K": {"a": 0.179, "b": 0.163, "c": 0.176}, "Rh": {"a": 0.156, "b": 0.14, "c": 0.155}, "C": {"a": 0.182, "b": 0.168, "c": 0.185}, "N": {"a": 0.228, "b": 0.22, "c": 0.245}}}, "ground_state": {"method": "r²SCAN", "program": "dft", "energy_above_hull_meV_per_atom": 1, "magnetic_order": "none"}, "notes_on_the_results": {"notes": ["The optical frequencies at Γ are without the shift of the longitudinal modes, which takes none above the highest.", "The zone's boundary is listed only where a wave doubles the cell. The softest mode there has 51% of its kinetic energy on Cs, 16% on Rh, 15% on N and 12% on C, and moves the atoms mostly along a."]}, "run_times": {"this_property": ["r²SCAN single point (32 atoms, 16 k-points): 46 s on 4 vCPUs (Intel Xeon).", "r²SCAN single point, 226 runs: from 8 s (32 atoms, 16 k-points) to 76 s (64 atoms, 2×2×2 k-mesh) on 16 vCPUs, summing to 83 min.", "r²SCAN DFPT permittivity and Born charges with their ground state (32 atoms, 18 k-points, further k-points of its own for the field's response): 16 s on 16 vCPUs (AMD EPYC).", "phonopy, phonon spectrum and thermal properties from given force constants (32 atoms): 10 s on 4 vCPUs (AMD EPYC).", "phonopy, phonon density of states from given force constants (32 atoms): 4 s on 4 vCPUs (AMD EPYC).", "phonopy, phonon dispersion from given force constants (32 atoms): 3 s on 4 vCPUs (AMD EPYC).", "Together these used 22 vCPU-hours."]}}